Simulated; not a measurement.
{"formula": "Pu3Br7F", "space_group": "Cm", "property": "relaxed structure and formation energy", "method": {"name": "r²SCAN+rVV10", "program": "dft", "known_error": "On compounds of Pa to Cm in our tests, with or without rVV10, it missed over 50 measured formation enthalpies by 0.07 to 0.08 eV per atom and 147 volumes by 2.2% on average."}, "notes": ["A learned potential took the relaxation's first steps, and DFT finished it. No distortion of lower symmetry was looked for, except any that an order of spins or orbitals brings, so the crystal may be unstable against one.", "The hull is built from a list of measured and predicted phases of these elements, in the same method. Most of those were relaxed by a learned potential and then loosely by DFT, which in a few left the potential's cell as it was.", "In our tests the cohesive energies of Th to Cm missed by up to 1 eV per atom.", "The density takes Pu's mass number as 244.", "The states at the Fermi level are averaged over about 0.1 eV.", "A label such as Pu1 counts that element's sites, in the structure's order.", "The formation energy is relative to distorted δ-Pu (not its usual form, antiferromagnetic in r²SCAN+rVV10, unlike the real metal), solid Br₂ and F₂ molecules.", "Our list of phases has no other structure of this formula, so none was compared.", "A partly filled 5f shell has several states in r²SCAN, and a calculation can end in one that is up to 0.1 eV per atom above the lowest, with another gap and another ranking of the magnetic orders. In our tests, r²SCAN's volumes for metals with moments on plutonium ran from 6% too small to 10% too large.", "The moments on plutonium are the spins alone, without the orbital moment, which opposes the spin and is usually as large or larger. The real moments on plutonium, and their order, may be quite different, and in many such metals they vanish. With five 5f electrons plutonium's real moment is about 1 μB at most, and with six it is zero, so a larger spin here doesn't mean a larger real moment.", "Plutonium has no stable isotope, so this crystal is radioactive.", "Without a U, r²SCAN+rVV10 can turn an insulating oxide or halide with moments into a metal.", "r²SCAN+rVV10 can give a metal moments that are too large, or that the real one lacks, and can choose the wrong order."], "caution": "Some of these results are doubtful; see the notes after them.", "structure": {"cell": {"a": 12.538, "b": 8.308, "c": 9.51, "beta": 130.42}, "sites": [["Pu", "2a", 0, 0, 0], ["Pu", "4b", 0.246, 0.2411, 0.4804], ["Br", "2a", 0.2072, 0, 0.6606], ["Br", "2a", 0.7017, 0, 0.6556], ["Br", "2a", 0.7853, 0, 0.3156], ["Br", "4b", 0.0375, 0.2424, 0.8164], ["Br", "4b", 0.4494, 0.2495, 0.1623], ["F", "2a", 0.22, 0, 0.3156]], "relaxed_in": "r²SCAN+rVV10", "before_relaxation": {"source": "a calculated one from the Alexandria database", "space_group": "Cm", "cell": {"a": 14.059, "b": 8.363, "c": 9.892, "beta": 132.94}, "sites": [["Pu", "2a", 0, 0, 0], ["Pu", "4b", 0.2414, 0.2409, 0.4816], ["Br", "2a", 0.2123, 0, 0.6597], ["Br", "2a", 0.7161, 0, 0.663], ["Br", "2a", 0.7735, 0, 0.3213], ["Br", "4b", 0.0169, 0.2439, 0.8085], ["Br", "4b", 0.4644, 0.2519, 0.1656], ["F", "2a", 0.2145, 0, 0.3161]]}}, "values": {"formation_energy_eV_per_atom": -2.098, "energy_above_hull_meV_per_atom": 116, "cohesive_energy_eV_per_atom": 4.13, "band_gap_eV": 0.0, "states_at_fermi_level_per_eV_per_atom": 0.72, "unenhanced_sommerfeld_coefficient_mJ_per_K2_per_mol_of_atoms": 1.71, "density_g_per_cm3": 5.77, "volume_Å3_per_atom": 34.28, "magnetic_order": "antiferromagnetic", "kind_of_order_is_decided_in_this_method": false, "net_moment_μB_per_formula_unit": 0.0, "dimensions_of_bonding": 2, "is_polar": true, "nearest_neighbours_Å": {"Pu–F": 2.43, "Pu–Br": 2.88}, "neighbours": {"Pu1 and Pu2": "1 F at 2.43 Å and 5 Br at 2.88 to 2.99 Å [PuFBr₅ octahedron, angles 79 to 107°]", "Br1, Br3, Br4 and Br5": "2 Pu at 2.88 to 2.91 Å (88 to 97° apart)", "Br2": "3 Pu (1 at 2.97 and 2 at 2.99 Å)", "F": "3 Pu at 2.43 Å"}, "lowest_mixture_of_other_formulas": [{"formula": "Pu2Br5", "space_group": "P2_1/m", "share_of_atoms": 0.636, "formation_energy_eV_per_atom": -1.935, "structure_is_by_analogy": true}, {"formula": "PuBr2F", "space_group": "R3m", "share_of_atoms": 0.364, "formation_energy_eV_per_atom": -2.703, "structure_is_from": "Alexandria"}], "energy_above_that_mixture_meV_per_atom": 116}, "notes_on_the_results": {"notes": ["Through its 5 Br and 1 F, each Pu shares edges with 4 Pu.", "The strongest bonds, judged by their lengths, form layers, and the shortest contact between those is Br–Br at 3.82 Å.", "The magnetic order is undecided, since the lowest states are too close to rank with confidence.", "Any gap is under 0.05 eV. Its Fermi level lies less than 0.1 eV above a gap of about 0.4 eV, with 2 electrons between them for every 22 atoms. Spin–orbit coupling, which is left out, splits the 5f bands of plutonium, and DFT can miss strong correlation in them, so the real states at the Fermi level may be quite different.", "Its bands and formation energy have no values with spin–orbit coupling, since the further runs for that didn't find the crystal's magnetic state again. Those runs have no gap, with the coupling or without it."]}, "run_times": {"relaxation_and_ground_state": ["The learned potential PET-OMat, first guess at the structure, which DFT may not use (11 atoms): 12 s on 4 vCPUs (AMD EPYC).", "r²SCAN+rVV10 single point (11 atoms, 3×3×3 k-mesh, spin-polarised): 4.0 min on 4 vCPUs (AMD EPYC).", "r²SCAN+rVV10 single point, 24 runs (spin-polarised, light settings): from 68 s (11 atoms, 4×4×4 k-mesh) to 9.3 min (44 atoms, 24 k-points) on 16 vCPUs, summing to 83 min.", "r²SCAN+rVV10 relaxation, 5 runs (spin-polarised): from 12 min (11 atoms, 100 k-points, 9 steps) to 28 min (11 atoms, 256 k-points, 7 steps) on 16 vCPUs (Intel Xeon), summing to 1.7 h.", "r²SCAN+rVV10 relaxation (22 atoms, 128 k-points, spin-polarised, 6 steps): 31 min on 32 vCPUs (Intel Xeon).", "r²SCAN+rVV10 relaxation, with its SCF unconverged (22 atoms, 128 k-points, spin-polarised): 14 min on 16 vCPUs (Intel Xeon).", "r²SCAN+rVV10 single point with band energies, with its SCF unconverged (22 atoms, 128 k-points, bands at 114 k-points, spin-polarised): 12 min on 16 vCPUs (Intel Xeon).", "r²SCAN+rVV10 single point with band energies (22 atoms, 128 k-points, bands at 114 k-points, spin-polarised): 13 min on 16 vCPUs (AMD EPYC).", "r²SCAN+rVV10 single point with density of states, with its SCF unconverged (22 atoms, 30 k-points, 240-point k-mesh for the density of states, spin-polarised): 8.1 min on 16 vCPUs (Intel Xeon).", "r²SCAN+rVV10 single point with density of states (22 atoms, 30 k-points, 240-point k-mesh for the density of states, spin-polarised): 14 min on 32 vCPUs (Intel Xeon).", "r²SCAN+rVV10+SOC single point with density of states (22 atoms, 30 k-points, 240-point k-mesh for the density of states): 55 min on 16 vCPUs (Intel Xeon).", "Together these used 101 vCPU-hours."]}}